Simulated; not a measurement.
{"formula": "C11H16Cl4", "space_group": "P2_1", "property": "effective masses", "method": {"name": "r²SCAN+rVV10 without spin–orbit coupling or phonons, as the bare bands' conductivity masses, averaged over each edge's carriers at 300 K", "program": "The DFT code and BoltzTraP2 26.3.1"}, "notes": ["A carrier's mass is the harmonic mean over directions.", "The distance to the next band is the least at one k-point, among the states within 0.1 eV of the edge.", "A density-of-states mass gives the effective density of states at 300 K, and can lie under the conductivity mass where a band isn't parabolic.", "Values are capped at 50 mₑ. A heavier mass is only rough, and the interpolation's noise can make it far too light.", "Coordinates of k are in the reciprocal axes of the conventional cell.", "The remaining notes are on the crystal's structure and ground state.", "In a crystal of molecules, the gap in r²SCAN+rVV10 was typically 35 to 45% narrower than by G₀W₀ in our tests."], "values": {"electron_mass_mₑ": 5.0, "electron_masses_by_direction_mₑ": {"along b": 2.2, "at 10° from [10−1]": 7.6, "at 22° from the normal to the bc plane": "over 50"}, "electron_density_of_states_mass_mₑ": 6.4, "effective_density_of_conduction_states_at_300_K_per_cm3": 4e+20, "conduction_bottom_at": "zone-boundary point k = (0.5, 0, −0.5)", "distance_to_the_next_conduction_band_eV": 0.13, "hole_mass_mₑ": 29, "hole_masses_by_direction_mₑ": {"along b": 17, "at 8° from c": 29, "at 8° from the normal to the bc plane": "over 50"}, "hole_density_of_states_mass_mₑ": 14, "effective_density_of_valence_states_at_300_K_per_cm3": 1.3e+21, "valence_top_at": "Γ", "distance_to_the_next_valence_band_eV": 0.0}, "structure": {"cell": {"a": 6.524, "b": 9.999, "c": 9.733, "beta": 95.9}, "sites": [["C", "2a", 0.0317, 0.0002, 0.481], ["C", "2a", 0.0863, 0, 0.3347], ["C", "2a", 0.0774, 0.8708, 0.2557], ["C", "2a", 0.1536, 0.1117, 0.2792], ["C", "2a", 0.198, 0.5013, 0.501], ["C", "2a", 0.2001, 0.9922, 0.0533], ["C", "2a", 0.2241, 0.1216, 0.1385], ["C", "2a", 0.2292, 0.8695, 0.1468], ["C", "2a", 0.3067, 0.1173, 0.8458], ["C", "2a", 0.3008, 0.8678, 0.8426], ["C", "2a", 0.3343, 0.9914, 0.9325], ["H", "2a", 0.079, 0.3544, 0.7938], ["H", "2a", 0.0416, 0.989, 0.0021], ["H", "2a", 0.0955, 0.9118, 0.5365], ["H", "2a", 0.0957, 0.0889, 0.5355], ["H", "2a", 0.1443, 0.1251, 0.8056], ["H", "2a", 0.1389, 0.8639, 0.8003], ["H", "2a", 0.1098, 0.7871, 0.3273], ["H", "2a", 0.1646, 0.203, 0.3401], ["H", "2a", 0.1425, 0.2042, 0.0825], ["H", "2a", 0.2093, 0.7773, 0.0867], ["H", "2a", 0.3498, 0.2073, 0.9048], ["H", "2a", 0.3372, 0.7755, 0.8991], ["H", "2a", 0.3989, 0.112, 0.7586], ["H", "2a", 0.3957, 0.8733, 0.7568], ["H", "2a", 0.3867, 0.1518, 0.1504], ["H", "2a", 0.3866, 0.8695, 0.1976], ["Cl", "2a", 0.2306, 0.5024, 0.3193], ["Cl", "2a", 0.3204, 0.6458, 0.5778], ["Cl", "2a", 0.3277, 0.3566, 0.5739], ["Cl", "2a", 0.3887, 0.4885, -0.0048]], "relaxed_in": "r²SCAN+rVV10", "starting_structure": "a measured one from the Crystallography Open Database"}, "ground_state": {"method": "r²SCAN+rVV10", "program": "dft", "energy_above_hull_meV_per_atom": 109, "magnetic_order": "none"}, "notes_on_the_results": {"notes": ["Electrons, whose edge lies at the zone-boundary point k = (0.5, 0, −0.5): 2.24 mₑ along b, 7.59 at 10° from [10−1] and 60 at 22° from the normal to the bc plane, with a harmonic mean of 5.04. Their density-of-states mass, with all bands and valleys, is 6.38 mₑ. At the edge's own wavevector, the next band lies 0.34 eV higher. Among the states within 0.1 eV of the edge, that vertical distance falls to about 0.13 eV.", "Holes, whose edge lies at Γ: 17.3 mₑ along b, 29.1 at 8° from c and 83 at 8° from the normal to the bc plane, with a harmonic mean of 28.8. Their density-of-states mass, with all bands and valleys, is 13.8 mₑ. At the edge's own wavevector, the next band lies 0.08 eV lower. Among the states within 0.1 eV of the edge, that vertical distance falls to zero.", "The remaining notes are on the crystal's structure and ground state.", "Its volume ends 9% smaller and its cell's c ends 9% shorter than in the measured structure from which it began. The calculation leaves out thermal and zero-point expansion."], "on_the_method": {"known_error": "We have no test on crystals of molecules or on bands as narrow as its electrons' and holes', whose masses depend strongly on the functional, and whose real carriers often hop as small polarons."}}, "run_times": {"this_property": ["r²SCAN+rVV10 single point with band energies, 6 runs (62 atoms, 16 k-points): from 10 s (bands at 1 k-point) to 2.3 min (bands at 320 k-points) on 16 vCPUs (Intel Xeon), summing to 7.0 min.", "BoltzTraP2, band interpolation and Boltzmann transport (62 atoms, 4 bands, 395 irreducible k-points): 4 s on 4 vCPUs (Intel Xeon).", "Together these used 1.9 vCPU-hours."]}}